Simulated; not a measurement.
{"formula": "Na2MgH4", "space_group": "I4_1/acd", "property": "lattice thermal conductivity", "of": {"temperature_K": 300}, "method": {"name": "the phonons' Boltzmann equation by relaxation times, with three-phonon and isotope scattering, and wave-like tunnelling between branches, on forces from r²SCAN", "program": "The DFT code and phono3py 4.13, with our own scripts for the force constants", "known_error": "In our tests near 300 K, some in PBEsol, crystals that were too anharmonic for this method or had imaginary modes came out at 0.3 to 4 times the measured value."}, "notes": ["The crystal is taken as perfectly ordered, and any mixing of its elements on one kind of site, as in a solid solution, would usually lower the conductivity, and greatly if their masses differ widely.", "Hydrogen's zero-point motion is large, and its effect on the force constants is left out. An element's sites are numbered in the order in which the structure lists them.", "Wavevectors q are in the reciprocal axes of the conventional cell.", "The remaining notes are on the crystal's structure and ground state.", "The gap in r²SCAN is typically 20 to 30% too narrow, by our tests."], "caution": "Some of these results are doubtful; see the notes after them.", "structure": {"origin_choice": 2, "cell": {"a": 5.261, "c": 24.54}, "sites": [["Na", "16d", 0, 0.25, 0.0492], ["Mg", "8a", 0, 0.25, 0.375], ["H", "16d", 0, 0.25, 0.2935], ["H", "16f", 0.1938, 0.4438, 0.125]], "relaxed_in": "r²SCAN", "starting_structure": "a calculated one from the Alexandria database"}, "values": {"conductivity_W_per_m_K": null}, "ground_state": {"method": "r²SCAN", "program": "dft", "energy_above_hull_meV_per_atom": 9, "magnetic_order": "none"}, "notes_on_the_results": {"notes": ["The conductivity isn't settled, since the fitted force constants give imaginary phonons, among them one of 29i cm⁻¹ at the zone-boundary point q = (0, 0, 1) (in the Brillouin zone of I4_1/acd), moving the atoms mostly perpendicular to c, with 64% of its kinetic energy on Na and 36% on H (24% on H1 and 12% on H2), so the crystal may be unstable at 0 K in this method, though the error from the fit or the k-points can be as large in a soft mode.", "With the imaginary modes simply left out, phono3py gives 2.7 W/(m K) at 300 K, as a mean over directions, with principal values from 2.6 to 2.9. That is by relaxation times and tunnelling, and without four-phonon scattering. It may be far off, and counts as no value. In our test in DFT, five real crystals with modes of up to 110i cm⁻¹ came out at 0.3 to 1.9 times their measured conductivities.", "Its harmonic spectrum, by frozen waves, leaves it unsettled whether any mode is imaginary. The lowest came out at 33i cm⁻¹ at the zone-boundary point q = (0, 0, 1)."]}, "run_times": {"this_property": ["Drawing of randomly displaced supercells: 3 s on 4 vCPUs (AMD EPYC).", "r²SCAN single point, 54 runs: from 11 s (84 atoms, 12 k-points) to 42 s (140 atoms, 8 k-points) on 16 vCPUs, summing to 20 min.", "r²SCAN DFPT permittivity and Born charges with their ground state (28 atoms, 25 k-points, further k-points of its own for the field's response): 20 s on 16 vCPUs (Intel Xeon).", "phono3py, harmonic phonons, after a fit of force constants to given forces (28 atoms, 150 q-points): 62 s on 16 vCPUs (AMD EPYC).", "phono3py, phonon Boltzmann transport by relaxation times with three-phonon scattering, after a fit of force constants to given forces (28 atoms, 150 q-points): 1.9 min on 16 vCPUs (Intel Xeon).", "Together these used 6.2 vCPU-hours."]}}